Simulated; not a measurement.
{"formula": "NbFeGe2", "space_group": "P4/nmm", "property": "relaxed structure and formation energy", "method": {"name": "r²SCAN", "program": "dft", "known_error": "On magnetic metals in our tests, it missed measured formation enthalpies by 0.08 eV per atom and volumes by 2% on average. Its competing phases and elements may have used any of our builds. Put on one zero, their energies agreed within 0.13 meV per atom in nine of ten, but about one magnetic run in fifty ended in another state."}, "notes": ["A learned potential took the relaxation's first steps, and DFT finished it. No distortion of lower symmetry was looked for, except any that an order of spins or orbitals brings, so the crystal may be unstable against one.", "The hull is built from a list of measured and predicted phases of these elements, in the same method. Most of those were relaxed by a learned potential and then loosely by DFT, which in a few left the potential's cell as it was.", "In our tests the cohesive energies of 22 transition metals missed by 0.4 eV per atom on average, and a compound carries its elements' errors in proportion.", "The states at the Fermi level are averaged over about 0.1 eV.", "A label such as Ge1 counts that element's sites, in the structure's order.", "The formation energy is relative to bcc Nb, ferromagnetic bcc Fe and diamond Ge.", "Our list of phases has no other structure of this formula, so none was compared.", "r²SCAN puts the magnetic metals Cr, Fe and Co too low in energy beside many of their compounds, so one that has been made can seem unstable, most of all where that element is among its competing phases. In our tests, the formation energies of CoSb, Co₂P, Zr₂Co, HfCo₂, FeGe, FeSi and Cr₃Si lay about 0.1 to 0.2 eV per atom above measured ones, but those of Pt's alloys with Cr or Fe (CrPt₃, FePt, FePt₃ and Fe₃Pt) lay about as far below.", "r²SCAN can give a metal moments that are too large, or that the real one lacks, and can choose the wrong order."], "caution": "Some of these results are doubtful; see the notes after them.", "structure": {"origin_choice": 2, "cell": {"a": 3.641, "c": 9.23}, "sites": [["Nb", "2c", 0.25, 0.25, 0.2771], ["Fe", "2a", 0.75, 0.25, 0], ["Ge", "2b", 0.75, 0.25, 0.5], ["Ge", "2c", 0.25, 0.25, 0.8142]], "relaxed_in": "r²SCAN", "before_relaxation": {"source": "a calculated one from the Alexandria database", "space_group": "P4/nmm", "origin_choice": 2, "cell": {"a": 3.671, "c": 9.194}, "sites": [["Nb", "2c", 0.25, 0.25, 0.275], ["Fe", "2a", 0.75, 0.25, 0], ["Ge", "2b", 0.75, 0.25, 0.5], ["Ge", "2c", 0.25, 0.25, 0.8162]]}}, "values": {"formation_energy_eV_per_atom": -0.284, "energy_above_hull_meV_per_atom": 0, "cohesive_energy_eV_per_atom": 5.0, "band_gap_eV": 0.0, "states_at_fermi_level_per_eV_per_atom": 0.35, "unenhanced_sommerfeld_coefficient_mJ_per_K2_per_mol_of_atoms": 0.82, "density_g_per_cm3": 7.98, "volume_Å3_per_atom": 15.3, "magnetic_order": "antiferromagnetic", "kind_of_order_is_decided_in_this_method": false, "net_moment_μB_per_formula_unit": 0.0, "dimensions_of_bonding": 3, "is_polar": false, "nearest_neighbours_Å": {"Fe–Ge": 2.5, "Ge–Ge": 2.57, "Nb–Ge": 2.71}, "neighbours": {"Nb": "8 Ge (4 at 2.71 and 4 at 2.75 Å) and 4 Fe at 3.14 Å [distorted cuboctahedron]", "Fe": "4 Ge at 2.50 Å, 4 Fe at 2.57 Å and 4 Nb at 3.14 Å [distorted cuboctahedron]", "Ge1": "4 Ge at 2.57 Å and 4 Nb at 2.75 Å", "Ge2": "4 Fe at 2.50 Å and 4 Nb at 2.71 Å"}, "shortest_distances_of_other_pairs_Å": {"Nb–Nb": 3.64}, "lowest_mixture_of_other_formulas": [{"formula": "NbFeGe", "space_group": "P4/nmm", "share_of_atoms": 0.75, "formation_energy_eV_per_atom": -0.368, "structure_is_from": "our own calculations"}, {"formula": "Ge", "share_of_atoms": 0.25}], "energy_above_that_mixture_meV_per_atom": -8}, "notes_on_the_results": {"notes": ["The magnetic order is undecided, since the lowest states are too close to rank with confidence."]}, "run_times": {"relaxation_and_ground_state": ["The learned potential PET-OMat, first guess at the structure, which DFT may not use (8 atoms): 8 s on 4 vCPUs (AMD EPYC).", "r²SCAN single point, 9 runs: from 7 s (8 atoms, 256 k-points, light settings) to 47 s (8 atoms, 726 k-points, spin-polarised) on 4 vCPUs, summing to 3.5 min.", "r²SCAN single point, 9 runs (spin-polarised): from 10 s (16 atoms, 128 k-points, light settings) to 31 s (16 atoms, 392 k-points) on 16 vCPUs (AMD EPYC), summing to 2.5 min.", "r²SCAN relaxation, 2 runs (spin-polarised, 6 steps): 8 s (8 atoms, 294 k-points) and 27 s (16 atoms, 150 k-points) on 16 vCPUs.", "r²SCAN single point with band energies (16 atoms, 392 k-points, bands at 124 k-points, spin-polarised): 31 s on 16 vCPUs (AMD EPYC).", "Together these used 73 vCPU-minutes."]}}